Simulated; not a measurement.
{"formula": "CuAuIn2S4", "space_group": "Fmm2", "property": "orbital make-up of the electronic states", "method": {"name": "r²SCAN, with Löwdin's projections of the states", "program": "our DFT code", "known_error": "In our tests on 61 crystals, our DFT code and VASP agreed within 0.05 eV on a centre and 1 point on a share nine times in ten, but another choice of orbitals often changes a share by 10 to 60% of itself, and typically moves a centre by 0.1 eV, or by 0.3 for an early metal's d and 0.7 for a metal's p."}, "notes": ["Our DFT code projects the states on free atoms' orbitals, made orthogonal by Löwdin's method, and our own script averages over energy, so counts and shares are approximate.", "A shell's centre is the mean energy of the middle 80% of its filled states, over all its element's atoms, and its marks are the means around their 10% and 90% points. Its count includes its share of the bonds, so a formally empty shell has one too.", "Energies are from the valence-band top, and states are counted down to −12 eV, or −17 for In 5s, In 5p and S 3p. A shell may have gaps between its marks, so its centre is a mean and needn't be a level. Weight in a distant band can pull a mark far out, and the centre too.", "The shares of the highest filled and the lowest empty state are means over any states that are degenerate with them. Those within 0.3 eV can differ, since a flatter band nearby can outweigh that state.", "The rest of the states lies in shells that aren't named, such as most elements' outer s, or in no orbital, as between the atoms. Most metals' empty p shells aren't projected on, so their neighbours' counts and shares take in part of that weight.", "These states are calculated without spin–orbit coupling, which would split Au 5d and In 5p.", "The remaining notes are on the crystal's structure and ground state.", "r²SCAN puts Cu's and Ag's filled d levels too high, so such a compound's gap is typically 0.6 to 1.1 eV too narrow, and can close."], "structure": {"cell": {"a": 7.994, "b": 7.987, "c": 11.441}, "sites": [["Cu", "4a", 0, 0, 0], ["Au", "4a", 0, 0, 0.4008], ["In", "8b", 0.25, 0.25, 0.2263], ["S", "8c", 0, 0.2469, 0.0972], ["S", "8d", 0.2151, 0, 0.8612]], "relaxed_in": "r²SCAN", "starting_structure": "a calculated one from the Alexandria database"}, "values": {"filled_shells": {"Cu 3d": {"electrons_per_atom": 9.7, "centre_eV": -1.39, "lower_mark_eV": -3.3, "upper_mark_eV": -0.3}, "Au 5d": {"electrons_per_atom": 9.6, "centre_eV": -3.27, "lower_mark_eV": -5.4, "upper_mark_eV": -1.7}, "In 5s": {"electrons_per_atom": 1.0, "centre_eV": -6.65, "lower_mark_eV": -13.4, "upper_mark_eV": -2.7}, "In 5p": {"electrons_per_atom": 1.5, "centre_eV": null, "lower_mark_eV": null, "upper_mark_eV": -1.6}, "S 3p": {"electrons_per_atom": 4.7, "centre_eV": -3.53, "lower_mark_eV": -6.1, "upper_mark_eV": -0.9}}, "shares_within_0.3_eV_of_the_valence_band_top_percent": {"Cu 3d": 47, "S 3p": 42, "Au 5d": 5, "In 5p": 2, "In 5s": 1, "the rest": 4}, "shares_within_0.3_eV_of_the_conduction_band_bottom_percent": {"In 5s": 34, "S 3p": 27, "Au 5d": 7, "Cu 3d": 2, "In 5p": 2, "the rest": 28}, "shares_of_the_highest_filled_state_percent": {"S 3p": 51, "Cu 3d": 45, "Au 5d": 1, "the rest": 2}, "shares_of_the_lowest_empty_state_percent": {"In 5s": 34, "S 3p": 22, "Au 5d": 10, "In 5p": 1, "Cu 3d": 1, "the rest": 32}}, "ground_state": {"method": "r²SCAN", "program": "our DFT code", "energy_above_hull_meV_per_atom": 51, "magnetic_order": "none"}, "notes_on_the_results": {"notes": ["Part of In 5p lies far down, among the s bands, which pull its lower mark down to −13.5 eV, and can pull its centre too, which comes out at −6.12 eV, so neither is given as a value."]}, "run_times": {"this_property": ["Our DFT code, r²SCAN single point with density of states (8 atoms, 6×6×6 k-mesh, 11×11×11 k-mesh for the density of states): 27 s on 16 vCPUs (AMD EPYC)."]}}